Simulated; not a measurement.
{"formula": "KPuCl6", "space_group": "C2/m", "property": "magnetic ordering temperature, exchange couplings and magnons", "method": {"name": "r²SCAN+rVV10 fit to collinear orders' energies, with a classical Monte Carlo", "program": "The DFT code and UppASD 6.0.2", "known_error": "Our tests had too few crystals with such spins to give its error."}, "notes": ["These values belong to the calculated collinear order, which may well not be the real one, and another order would have others.", "The couplings are from the energies of collinear orders, with the relaxed crystal held. 16 runs were made, in cells of up to 32 atoms. The k-meshes have 24 to 48 points.", "The Curie–Weiss temperature is much rougher than an ordering temperature, and can have the wrong sign where couplings compete.", "With the same couplings, quantum spins S would have mean-field and Curie–Weiss temperatures (S + 1)/S times as large as these classical ones.", "The remaining notes are on the crystal's structure and ground state.", "A partly filled 5f shell has several states in r²SCAN, and a calculation can end in one that is up to 0.1 eV per atom above the lowest, with another gap and another ranking of the magnetic orders.", "r²SCAN puts the filled 5f levels of plutonium too high and the empty ones too low, so the real gap may be much wider than r²SCAN's, as it was by 1.5 to 2 eV in our tests of three dioxides.", "r²SCAN+rVV10 can choose the wrong magnetic order, or give one to a crystal that really has none."], "caution": "Some of these results are doubtful; see the notes after them.", "structure": {"cell": {"a": 7.97, "b": 9.751, "c": 6.204, "beta": 103.9}, "sites": [["K", "2a", 0, 0, 0], ["Pu", "2d", 0, 0.5, 0.5], ["Cl", "4i", 0.2121, 0, 0.5973], ["Cl", "8j", 0.1142, 0.3207, 0.7877]], "relaxed_in": "r²SCAN+rVV10", "starting_structure": "a calculated one from the Alexandria database"}, "values": {"neel_temperature_K": null}, "ground_state": {"method": "r²SCAN+rVV10", "program": "dft", "energy_above_hull_meV_per_atom": 65, "magnetic_order": "antiferromagnetic"}, "notes_on_the_results": {"notes": ["The fit is too poor for any of the figures below to be given as a value. Such a misfit comes from couplings of more than two spins, from orbitals that are filled differently in different orders, or from longer couplings than could be fitted.", "They are fitted to E = −Σ J e·e over pairs of unit vectors, so a positive J favours parallel spins. There are 5 couplings, out to 8.8 Å, which take in those of longer bonds. Of the couplings, 3 are too small to tell from none, and taken as none. The fit misses the energies by 18 meV per spin, where those energies span 96 meV per spin. The spins are Pu 3.0 μB, by the orders' net moments. Spin–orbit coupling is left out, and the functional describes the f moments of Pu badly, so what follows may be far from the truth.", "The chief couplings in meV, each with the first atom's number of such neighbours and how their spins lie: Pu–Pu +26.8 (2 at 6.20 Å, opposed), −21.2 (2 at 8.85 Å, opposed).", "All of one atom's couplings add up to: Pu −11.2 meV. In such a sum each counts as positive where it favours this order. In the model, parallel spins lie 11 meV per spin below this order, with the structure held.", "Cooled in UppASD, the model ends in a spiral or canted state, 54 meV per spin below this order. In that state the Pu–Pu pairs at 6.20 Å that are opposed in this order have a mean cosine of +1.00.", "In a classical Monte Carlo (UppASD) the cooled state orders at 154 K, against 372 K in mean field. That state isn't the collinear order that was calculated. In one direction its order has next to no stiffness, since its layers or chains are hardly coupled or since couplings cancel, and a lone layer or chain of such spins never quite orders. So the Monte Carlo's figure is only an estimate: the temperature at which the order spreads across the finite sample that was simulated, or across one of its layers. Whether and where the real crystal orders would depend on its anisotropy and on quantum fluctuations, which are left out. The Curie–Weiss temperature is +43 K for these classical spins.", "The remaining notes are on the crystal's structure and ground state.", "The crystal's relaxation moved far from the starting structure.", "The crystal's strongest bonds, judged by their lengths, formed layers before its relaxation, and now form a three-dimensional network.", "The ground state's moments on plutonium are the spins alone, without the orbital moments that spin–orbit coupling brings. The real moments on plutonium, and their order, may be quite different, or they may vanish."]}, "run_times": {"this_property": ["r²SCAN+rVV10 single point, 16 runs (spin-polarised): from 19 s (16 atoms, 45 k-points) to 5.2 min (16 atoms, 48 k-points) on 16 vCPUs, summing to 31 min.", "UppASD, classical Heisenberg Monte Carlo temperature scan with the model's ground state (2 spins and 4 couplings per cell, supercells of some thousands of spins): 60 s on 16 vCPUs (AMD EPYC).", "Together these used 8.6 vCPU-hours."]}}